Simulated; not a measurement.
{"formula": "SrSnIrO6", "space_group": "P-31c", "property": "lattice thermal conductivity", "of": {"temperature_K": 600}, "method": {"name": "the phonons' Boltzmann equation with three-phonon, four-phonon and isotope scattering but none by spins, and wave-like tunnelling between branches, on forces from r²SCAN", "program": "The DFT code, phono3py 4.13 and FourPhonon 1.3, with our own scripts for the force constants", "known_error": "In our test of r²SCAN near 300 K on 44 crystals that are bonded in three dimensions, it lay typically 13% above single crystals' measured values and 50% above polycrystals', and one in ten was off by a factor of 2. None of those was a metal or a magnet, or held hydrogen."}, "notes": ["The crystal is taken as perfectly ordered, and any mixing of its elements on one kind of site, as in a solid solution, would usually lower the conductivity, and greatly if their masses differ widely.", "The conductivity is a mean over directions, for the perfect lattice as it is at 0 K, whether or not that survives to this temperature.", "The force constants were fitted to the forces in 40 randomly displaced supercells, with Born charges found by perturbation theory with PBEsol+U, on the crystal as relaxed in that, with a U of 2.5 eV on Ir.", "The strongest bonds set the cubic forces' share, which says little of a loosely held atom.", "The carriers' medians are weighted by the heat that each mode carries, and that of the free path needn't be the product of the other two. These medians follow whichever modes still carry the heat, so more scattering can raise them.", "Branches are counted from the lowest at each wavevector.", "The phonons' mesh has 405 wavevectors, and a listed mode's share of the heat is that of all its equivalent wavevectors together. The modes nearest Γ also stand for the longer waves that the mesh misses, so their shares, and those of the lowest frequencies, depend on the mesh.", "Tunnelling between branches is in the conductivity, and is left out of the shares of the heat and of the medians.", "The heat capacity and the diffusivity too are the vibrations' alone.", "Wavevectors q are in the reciprocal axes of the conventional cell.", "The values leave out spin–orbit coupling.", "The remaining notes are on the crystal's structure and ground state.", "The magnetic orders were compared without spin–orbit coupling, which is strong on Ir, and can change which is lowest.", "r²SCAN can choose the wrong magnetic order, or give one to a crystal that really has none."], "caution": "Some of these results are doubtful; see the notes after them.", "values": {"conductivity_W_per_m_K": 2.7, "conductivity_by_axis_W_per_m_K": {"a": 3.2, "b": 3.2, "c": 1.7}, "isotopically_pure_conductivity_W_per_m_K": 2.7, "conductivity_in_100_nm_grains_W_per_m_K": 2.2, "conductivity_by_axis_within_one_100_nm_grain_W_per_m_K": {"a": 2.6, "b": 2.6, "c": 1.4}, "frequency_below_which_heat_is_carried_in_100_nm_grains_cm-1": {"50%": 62, "90%": 149}, "percent_of_heat_by_the_lowest_three_branches_in_100_nm_grains": 53, "lattice_thermal_diffusivity_mm2_per_s": 1.0, "isochoric_heat_capacity_MJ_per_m3_K": 2.65, "heat_carriers": {"median_free_path_nm": 14, "median_speed_km_per_s": 2.4, "median_lifetime_ps": 5.7, "percent_of_heat_capacity_that_carries_half_the_heat": 1.2}, "frequency_below_which_heat_is_carried_cm-1": {"50%": 55, "90%": 123}, "percent_of_heat_by_frequency_cm-1": {"0 to 25": 10, "25 to 50": 30, "50 to 75": 30, "75 to 100": 18, "100 to 125": 3, "125 to 150": 2, "150 to 175": 1, "175 to 200": 1, "200 to 225": 1, "225 to 250": 1, "over 250": 5}, "percent_of_heat_by_branch": {"1": 15, "2": 18, "3": 26, "4": 9, "5": 11, "6": 9, "7 to 54": 13}, "modes_that_carry_the_most_heat": [{"branch": 3, "at": "q = (1/9, 0, 0)", "equivalent_wavevectors": 6, "frequency_cm-1": 46, "speed_km_per_s": 5.6, "lifetime_ps": 18, "percent_of_heat": 10.4}, {"branch": 3, "at": "q = (1/9, 0, 1/5)", "equivalent_wavevectors": 12, "frequency_cm-1": 51, "speed_km_per_s": 5.0, "lifetime_ps": 7.3, "percent_of_heat": 5.6}, {"branch": 2, "at": "q = (1/9, 0, 1/5)", "equivalent_wavevectors": 12, "frequency_cm-1": 27, "speed_km_per_s": 2.9, "lifetime_ps": 13, "percent_of_heat": 3.4}, {"branch": 1, "at": "q = (1/9, 0, 1/5)", "equivalent_wavevectors": 12, "frequency_cm-1": 24, "speed_km_per_s": 2.5, "lifetime_ps": 18, "percent_of_heat": 3.3}, {"branch": 3, "at": "q = (0, 0, 1/5)", "equivalent_wavevectors": 2, "frequency_cm-1": 24, "speed_km_per_s": 3.8, "lifetime_ps": 42, "percent_of_heat": 3.0}, {"branch": 5, "at": "q = (1/9, 1/9, 0)", "equivalent_wavevectors": 6, "frequency_cm-1": 77, "speed_km_per_s": 5.2, "lifetime_ps": 5.8, "percent_of_heat": 2.0}, {"branch": 6, "at": "q = (2/9, −1/9, 1/5)", "equivalent_wavevectors": 6, "frequency_cm-1": 83, "speed_km_per_s": 5.0, "lifetime_ps": 5.4, "percent_of_heat": 1.6}, {"branch": 2, "at": "q = (1/9, 0, 0)", "equivalent_wavevectors": 6, "frequency_cm-1": 25, "speed_km_per_s": 3.0, "lifetime_ps": 9.2, "percent_of_heat": 1.6}], "heat_capacity_weighted_anharmonic_linewidth_percent_of_frequency": 3.2, "cubic_forces_at_classical_thermal_displacements_percent_of_harmonic": 21, "four_phonon_percent_of_heat_carrying_phonons_scattering": 11, "tunnelling_percent_of_conductivity": 11}, "structure": {"cell": {"a": 5.324, "c": 10.636}, "sites": [["Sr", "2b", 0, 0, 0], ["Sn", "2c", "1/3", "2/3", 0.25], ["Ir", "2d", "2/3", "1/3", 0.25], ["O", "12i", 0.0195, 0.3833, 0.6477]], "relaxed_in": "r²SCAN", "starting_structure": "a calculated one from the Alexandria database"}, "ground_state": {"method": "r²SCAN", "program": "dft", "energy_above_hull_meV_per_atom": 29, "magnetic_order": "antiferromagnetic", "kind_of_order_is_decided_in_this_method": false}, "notes_on_the_results": {"notes": ["The forces are those of the antiferromagnetic state that was calculated, at 0 K. Its spins then have less symmetry than the crystal, so the fit averages the force constants over their domains, and misses the harmonic forces by 0.8%. Heat that the spins carry is left out, and so is their scattering of phonons. That scattering would lower the lattice's part, above all where the spins are disordered. In our test at 300 K, MnF₂, MnO and MnTe, and NiO and Fe₂O₃ with a U, came out at 0.7 to 1.4 times their measured conductivities, but Cr₂O₃ at 3.4 times.", "The conductivity would be 12% higher without four-phonon scattering, and 1% higher in the relaxation-time approximation.", "Our own correction for the longest sound waves, which phono3py's mesh samples poorly, gives 11% of the conductivity.", "The grains' walls are taken to scatter every phonon. The conductivity in grains includes 0.30 W/(m K) of tunnelling, which was calculated again with the walls' scattering added to the modes' widths. The values by axis within one grain include tunnelling.", "Tunnelling isn't calculated again for the mean values without four-phonon scattering and with one isotope of each element, but is held at 0.30 W/(m K).", "By the fitted force constants, the lowest optical mode at Γ is 58 cm⁻¹, moving the atoms mostly perpendicular to c, with 47% of its kinetic energy on Ir, 30% on Sn and 23% on O; and the lowest mode of the waves that double the cell, at A, is 38 cm⁻¹, moving the atoms mostly perpendicular to c, with 41% of its kinetic energy on Ir, 26% on Sn, 20% on O and 13% on Sr. Under 40 cm⁻¹ the fit can be off by tens of cm⁻¹, and can hide a weak instability. A mode can be low because its atoms are heavy, so these shares needn't show which atom is held most loosely.", "A separate calculation of its harmonic spectrum, by frozen waves, found no imaginary mode at its own wavevectors.", "The remaining notes are on the crystal's structure and ground state.", "The magnetic order is undecided, since the states that were compared may fill their orbitals differently.", "Without a U, the gap in r²SCAN of a compound with moments on an open d shell can be several times too narrow."]}, "run_times": {"this_property": ["Drawing of randomly displaced supercells: 3 s on 4 vCPUs (AMD EPYC).", "r²SCAN single point, 44 runs (spin-polarised): from 42 s (108 atoms, 6 k-points) to 3.3 min (180 atoms, 9 k-points) on 16 vCPUs, summing to 58 min.", "PBEsol+U single point, 8 runs (36 atoms, spin-polarised): from 10 s (24 k-points) to 25 s (72 k-points) on 16 vCPUs (AMD EPYC), summing to 2.2 min.", "PBEsol+U search for the lowest filling of the orbitals (36 atoms, 4 k-points, spin-polarised, light settings): 11 s on 4 vCPUs (AMD EPYC).", "PBEsol+U relaxation (36 atoms, 32 k-points, spin-polarised, 6 steps): 29 s on 16 vCPUs (AMD EPYC).", "PBEsol+U single point with band energies, 2 runs (36 atoms, 72 k-points, spin-polarised): 44 s (bands at 25 k-points) and 68 s (bands at 94 k-points) on 16 vCPUs.", "PBEsol+U DFPT permittivity and Born charges with their ground state (36 atoms, 72 k-points, further k-points of its own for the field's response, spin-polarised): 4.6 min on 16 vCPUs (AMD EPYC).", "phono3py and FourPhonon, phonon Boltzmann transport with three-phonon scattering and randomly sampled four-phonon processes, after a fit of force constants to given forces (18 atoms, 405 three-phonon q-points): 3.8 min on 16 vCPUs (AMD EPYC).", "Together these used 19 vCPU-hours."]}}